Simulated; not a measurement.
{"formula": "Ba2HoNbO6", "space_group": "Fm-3m", "property": "elastic stiffness", "method": {"name": "r²SCAN, from the stresses under strains of about 1% with the atoms relaxed, at 0 K", "program": "our DFT code", "known_error": "In our tests of r²SCAN on semiconductors and insulators without moments, the bulk modulus was typically 6% from the measured one (167 crystals), and the shear modulus 4%, mostly too high (57)."}, "notes": ["The constants are the independent ones, in Voigt's notation.", "The first three moduli are a polycrystal's, as Hill's means of Reuss's and Voigt's bounds, and they give the sound speeds and the Debye temperature. The hydrostatic bulk modulus is a single crystal's, in the limit of zero pressure. The minimum conductivity is Cahill's estimate of what vibrations alone would carry in the same solid fully disordered, at high temperature, and isn't the crystal's.", "An elastically stable crystal can still have unstable vibrations.", "With 4f held in the core, any softening from those electrons' order or their response to a strain is left out. In our tests on 19 such crystals of trivalent lanthanides, eight of them elements, the bulk modulus was typically 4% from the measured one.", "The remaining notes are on the crystal's structure and ground state.", "Ho is calculated as trivalent, with its 4f electrons held in the core, so their moment and levels are left out. Its PAW file is pslibrary's, regenerated with an added f projector that was set by agreement with VASP.", "The gap in r²SCAN is usually too narrow, but the 4f levels that are left out, above all Pr's and Tb's, can really lie inside a wide gap, and make the real one narrower still."], "structure": {"cell": {"a": 8.439}, "sites": [["Ba", "8c", 0.25, 0.25, 0.25], ["Ho", "4a", 0, 0, 0], ["Nb", "4b", 0.5, 0.5, 0.5], ["O", "24e", 0.2635, 0, 0]], "relaxed_in": "r²SCAN", "starting_structure": "a calculated one from the Materials Project"}, "values": {"bulk_modulus_GPa": 153, "shear_modulus_GPa": 88.9, "young_modulus_GPa": 223, "poisson_ratio": 0.26, "elastically_stable": true, "elastic_constants_GPa": {"C11": 305, "C12": 76.3, "C44": 75.0}, "density_g_per_cm3": 6.95, "hydrostatic_bulk_modulus_GPa": 153, "bulk_modulus_bounds_GPa": [153, 153], "shear_modulus_bounds_GPa": [87.0, 90.8], "universal_anisotropy_index": 0.22, "bulk_over_shear_modulus": 1.72, "young_moduli_along_x_y_z_GPa": [275, 275, 275], "linear_compressibilities_along_x_y_z_per_TPa": [2.18, 2.18, 2.18], "longitudinal_sound_speed_km_per_s": 6.25, "transverse_sound_speed_km_per_s": 3.58, "mean_sound_speed_km_per_s": 3.97, "debye_temperature_K": 480, "minimum_lattice_thermal_conductivity_W_per_m_K": 1.2}, "ground_state": {"method": "r²SCAN", "program": "our DFT code", "energy_above_hull_meV_per_atom": 0, "magnetic_order_without_4f_moments": "none"}, "run_times": {"this_property": ["Our DFT code, r²SCAN relaxation in a fixed cell for the elastic constants, 2 runs (10 atoms, 5×5×5 k-mesh, 4 steps): 19 to 20 s each on 4 vCPUs (AMD EPYC)."]}}